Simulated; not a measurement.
{"formula": "Cd3UO6", "space_group": "R-3", "property": "band gap", "method": {"name": "HSE06, without phonons or spin–orbit coupling, but for the values that name the coupling", "program": "dft", "known_error": "In our three tests on gaps that end in an empty f level, HSE06 without spin–orbit coupling lay 0 to 1.1 eV above the measured optical gap."}, "notes": ["HSE06's band edges were sought on its k-mesh, at points where the ground state's bands lie at or near their edges, and where its own levels pointed to a narrower gap. So a place that symmetry doesn't fix is usually taken from those bands, and is only rough.", "The change that spin–orbit coupling makes to the gap is from HSE06 made self-consistent with it.", "Coordinates of k are in the reciprocal axes of the conventional cell."], "values": {"band_gap_eV": 3.64, "gap_type": "direct", "valence_top_at": "near k = (0.25, 0.25, 0)", "conduction_bottom_at": "near k = (0.25, 0.25, 0)", "least_direct_gap_eV": 3.64, "band_gap_with_spin_orbit_eV": 3.41, "least_direct_gap_with_spin_orbit_eV": 3.41}, "structure": {"cell": {"a": 9.481, "c": 11.193}, "sites": [["Cd", "18f", 0.0399, 0.2691, 0.2098], ["U", "3a", 0, 0, 0], ["U", "3b", 0, 0, 0.5], ["O", "18f", 0.0212, 0.1842, 0.886], ["O", "18f", 0.0242, 0.198, 0.4006]], "relaxed_in": "r²SCAN", "starting_structure": "a calculated one from the Alexandria database"}, "ground_state": {"method": "r²SCAN", "program": "dft", "energy_above_hull_meV_per_atom": 17, "band_gap_eV": 2.05, "band_gap_with_spin_orbit_eV": 1.84, "magnetic_order": "none"}, "notes_on_the_results": {"notes": ["The conduction bands are as low at the zone-boundary point k = (0.5, 0.5, 0), to within 0.01 eV."]}, "run_times": {"this_property": ["HSE06 single point with band energies, 2 runs (20 atoms): 38 s (32 k-points, bands at 1 k-point) and 48 s (3×3×3 k-mesh, bands at 3 k-points) on 16 vCPUs (AMD EPYC).", "HSE06+SOC single point with band energies (20 atoms, 3×3×3 k-mesh, bands at 3 k-points): 5.4 min on 16 vCPUs (AMD EPYC).", "Together these used 1.8 vCPU-hours."]}}